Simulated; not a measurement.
{"formula": "Ba2Mg12Sn7", "space_group": "P-3", "property": "band gap under pressure", "method": {"name": "r²SCAN, from cells of slightly less and more volume with the shape and atoms relaxed, at 0 K", "program": "dft", "known_error": "In our tests of r²SCAN on nine mostly stiff crystals without moments, the gap's dE/d ln V was on average 1.0 eV from the measured one and its dE/dP 7 meV per GPa, though a soft crystal's error per GPa can be many times that."}, "notes": ["The remaining notes are on the crystal's structure and ground state.", "With spin–orbit coupling a gap in r²SCAN is usually too narrow, so it needn't be nearer the real one than the gap without."], "caution": "Some of these results are doubtful; see the notes after them.", "values": {"gap_slope_with_pressure_meV_per_GPa": -10.8, "gap_slope_with_log_volume_eV": 0.46, "least_direct_gap_slope_with_log_volume_eV": 0.35, "hydrostatic_bulk_modulus_GPa": 43.1}, "structure": {"cell": {"a": 11.712, "c": 4.684}, "sites": [["Ba", "2d", "1/3", "2/3", 0.2422], ["Mg", "6g", 0.0508, 0.4279, 0.7499], ["Mg", "6g", 0.1137, 0.2581, 0.2409], ["Sn", "1a", 0, 0, 0], ["Sn", "6g", 0.1157, 0.7039, 0.7438]], "relaxed_in": "r²SCAN", "starting_structure": "a calculated one from the Alexandria database"}, "ground_state": {"method": "r²SCAN", "program": "dft", "energy_above_hull_meV_per_atom": 0, "band_gap_eV": 0.11, "band_gap_with_spin_orbit_eV": 0.0, "magnetic_order": "none"}, "notes_on_the_results": {"notes": ["With 1% less and more volume (steps of 0.01 in ln V), and the shape and atoms relaxed, the pressure changes by +0.44 and −0.42 GPa, which is a bulk modulus of 43.1 GPa. Each 1% of volume changes a by 0.32% and c by 0.36%.", "The r²SCAN gap changes by −5 meV when squeezed and by +5 meV when stretched, so dE/d ln V is 0.46 eV and dE/dP is −10.8 meV per GPa.", "The least direct gap changes by −4 meV when squeezed and by +3 meV when stretched, so its dE/d ln V is 0.35 eV and its dE/dP is −8.2 meV per GPa.", "A slope of under 1 eV in the volume is within the method's error, so even its sign is unsure.", "Spin–orbit coupling closes the gap in r²SCAN, so these values, which leave it out, may be far off.", "The remaining notes are on the crystal's structure and ground state.", "In r²SCAN, a gap as narrow as this crystal's is often half the real one, or less.", "Spin–orbit coupling takes the ground state's density of states at the Fermi level from 0.00 to 0.03 per eV per atom."]}, "run_times": {"this_property": ["r²SCAN relaxation in a fixed cell, 5 runs (21 atoms, 81 k-points): from 17 s (1 step) to 49 s (3 steps) on 16 vCPUs (Intel Xeon), summing to 2.4 min.", "r²SCAN single point with band energies, 3 runs (21 atoms, 45 k-points): from 21 s (bands at 63 k-points) to 32 s (bands at 78 k-points) on 16 vCPUs (Intel Xeon), summing to 78 s.", "Together these used 59 vCPU-minutes."]}}